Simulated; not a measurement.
{"formula": "Ag3TiF9", "space_group": "Cc", "property": "effective masses", "method": {"name": "r²SCAN without spin–orbit coupling or phonons, as the bare bands' conductivity masses, averaged over each edge's carriers at 300 K", "program": "The DFT code and BoltzTraP2 26.3.1"}, "notes": ["A carrier's mass is the harmonic mean over directions.", "The distance to the next band is the least at one k-point, among the states within 0.1 eV of the edge.", "The moments are held in their order, which a real crystal may have lost at 300 K. Another order, even of nearly the same energy, can halve or double a heavy mass.", "Values are capped at 50 mₑ. A heavier mass is only rough, and the interpolation's noise can make it far too light.", "The remaining notes are on the crystal's structure and ground state.", "r²SCAN can choose the wrong magnetic order, or give one to a crystal that really has none."], "caution": "Some of these results are doubtful; see the notes after them.", "values": {"electron_mass_mₑ": 7.4, "electron_masses_by_direction_mₑ": {"along c": 3.7, "along b": 8.0, "normal to the bc plane": "over 50"}, "electron_density_of_states_mass_mₑ": 6.2, "effective_density_of_conduction_states_at_300_K_per_cm3": 3.9e+20, "distance_to_the_next_conduction_band_of_its_spin_eV": 0.04, "hole_mass_mₑ": 21, "hole_masses_by_direction_mₑ": {"at 16° from [10−1]": 13, "at 6° from [101]": 26, "along b": 40}, "hole_density_of_states_mass_mₑ": 13, "effective_density_of_valence_states_at_300_K_per_cm3": 1.1e+21, "distance_to_the_next_valence_band_of_its_spin_eV": 0.0}, "structure": {"cell": {"a": 11.322, "b": 7.512, "c": 9.501, "beta": 99.29}, "sites": [["Ag", "4a", 0, 0.0818, 0], ["Ag", "4a", 0.173, 0.3026, 0.7084], ["Ag", "4a", 0.2908, 0.1881, 0.1042], ["Ti", "4a", -0.0017, 0.3552, 0.3079], ["F", "4a", 0.1358, 0.2399, 0.9422], ["F", "4a", 0.1484, 0.602, 0.7527], ["F", "4a", 0.0329, 0.111, 0.3326], ["F", "4a", 0.1919, -0.0367, 0.129], ["F", "4a", 0.3489, 0.1839, 0.8558], ["F", "4a", 0.3782, 0.4262, 0.08], ["F", "4a", 0.4497, 0.0943, 0.2606], ["F", "4a", 0.4339, 0.202, 0.614], ["F", "4a", 0.5602, 0.102, 0.9944]], "relaxed_in": "r²SCAN", "starting_structure": "a calculated one from the Alexandria database"}, "ground_state": {"method": "r²SCAN", "program": "dft", "energy_above_hull_meV_per_atom": 33, "magnetic_order": "antiferromagnetic"}, "notes_on_the_results": {"notes": ["Electrons: 3.68 mₑ along c, 7.95 along b and 140 normal to the bc plane, with a harmonic mean of 7.42. Their density-of-states mass, with all bands and valleys, is 6.22 mₑ. At the edge's own wavevector, the next band of its spin lies 0.23 eV higher. Among the states within 0.1 eV of the edge, that vertical distance falls to about 0.04 eV.", "The gap of these bands, 0.38 eV, is well under HSE06's, 1.07, so their edges may be other states than the real ones, or have other shapes.", "The magnetic cell is twice as large as the crystal's primitive cell. That folds the bands, so the next band can be the same one, brought from another wavevector.", "The remaining notes are on the crystal's structure and ground state.", "The crystal's relaxation moved far from the starting structure.", "Without a U, the gap in r²SCAN of a compound with moments on an open d shell can be several times too narrow."], "on_the_method": {"known_error": "We have no test on magnets or on bands as narrow as its electrons' and holes', whose masses depend strongly on the functional, and whose real carriers often hop as small polarons."}}, "run_times": {"this_property": ["r²SCAN single point with band energies, 8 runs (52 atoms, 54 k-points, spin-polarised): from 66 s (bands at 1 k-point) to 7.2 min (bands at 160 k-points) on 16 vCPUs (AMD EPYC), summing to 38 min.", "BoltzTraP2, band interpolation and Boltzmann transport (52 atoms, 16 bands, 212 irreducible k-points): 3 s on 4 vCPUs (AMD EPYC).", "Together these used 10 vCPU-hours."]}}